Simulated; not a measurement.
{"formula": "NbCo10B3", "space_group": "Fm-3m", "property": "plasma frequency and Fermi velocity", "method": {"name": "r²SCAN", "program": "The DFT code and BoltzTraP2 26.3.1", "known_error": "In our tests on 28 metals, its plasma frequencies missed the measured ones by 13% in the median and were mostly too high, most of all in the magnets Fe and FeSn, at 1.7 and 2.6 times the measured."}, "notes": ["BoltzTraP2 interpolated the bands from 1240 irreducible k-points. The sums over the Fermi surface are at 300 K, without spin–orbit coupling. The plasma frequency is Drude's, unscreened. All electrons are taken to have one mean free path λ, which isn't calculated. Correlations that make electrons heavier are left out.", "These are the figures of the magnetic order that is given, and can change much with that order.", "The remaining notes are on the crystal's structure and ground state.", "r²SCAN puts the magnetic metals Cr, Fe and Co too low in energy beside many of their compounds, so one that has been made can seem unstable, most of all where that element is among its competing phases.", "r²SCAN can give a metal moments that are too large, or that the real one lacks, and can choose the wrong order."], "structure": {"cell": {"a": 10.41}, "sites": [["Nb", "8c", 0.25, 0.25, 0.25], ["Co", "32f", 0.3836, 0.3836, 0.3836], ["Co", "48h", 0, 0.1706, 0.1706], ["B", "24e", 0.2736, 0, 0]], "relaxed_in": "r²SCAN", "starting_structure": "a calculated one from the Alexandria database"}, "values": {"plasma_frequency_eV": 2.46, "rms_fermi_velocity_1e5_m_per_s": 2.77, "resistivity_times_mean_free_path_1e-16_ohm_m2": 24.9, "spin_polarisation_of_current_percent": 23}, "ground_state": {"method": "r²SCAN", "program": "dft", "energy_above_hull_meV_per_atom": 60, "magnetic_order": "ferromagnetic"}, "notes_on_the_results": {"notes": ["The mean plasma frequency is 1.93 eV for the majority spin and 1.52 eV for the minority spin, which add in squares. In these sums the two spins have 0.13 and 0.17 states per eV and atom, with root-mean-square velocities of 3.33 and 2.26 × 10⁵ m/s. With one relaxation time, the current's spin polarisation is 23%, in favour of the majority spin."]}, "run_times": {"this_property": ["r²SCAN single point with band energies, 24 runs (28 atoms, 7×7×7 k-mesh, spin-polarised): from 37 s (bands at 20 k-points) to 6.4 min (bands at 160 k-points) on 16 vCPUs, summing to 48 min.", "BoltzTraP2, band interpolation and Boltzmann transport, 6 runs (28 atoms, 30 bands): from 7 s (20 irreducible k-points) to 57 s (1,240 irreducible k-points) on 4 vCPUs (AMD EPYC), summing to 1.9 min.", "Together these used 13 vCPU-hours."]}}